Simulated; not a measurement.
{"property": "adsorption energy beyond DFT", "adsorbate": "ZrCl4", "adsorbate_name": "zirconium tetrachloride", "adsorbate_formula": "Cl4Zr", "surface": "α-cristobalite SiO₂(101) with 4.9 single silanols per nm²", "series": ["Adsorption of compounds of Zr on α-cristobalite SiO₂(101) with 4.9 single silanols per nm², changing the ligands", "Adsorption of the compounds MCl4 on α-cristobalite SiO₂(101) with 4.9 single silanols per nm², changing the central atom M", "Adsorption of ZrCl4 on hydroxylated crystalline oxides, changing the oxide", "Adsorption of ZrCl4 on hydroxylated SiO₂, changing its form and face", "Adsorption of ZrCl4 on the metals, nitrides and oxides that meet in selective deposition, changing the surface", "Adsorption of ZrCl4 on α-cristobalite SiO₂(101), changing how the surface is ended"], "definition": "The energy of the slab with one adsorbate, less those of the relaxed clean slab and the free adsorbate, so that a negative one means binding. It has no zero-point, thermal or spin–orbit term.", "slab": "The slab was cut from the bulk crystal, with two sheets of tetrahedra. Its lowest layers are held at the bulk's places, and their cut bonds are capped with H. Its top was annealed with the learned potential PET-MAD-S 1.6, and r²SCAN+rVV10 then chose among several forms. Its cell has 64 O, 32 Si and 16 H, and one adsorbate on one side, which is 0.61 per nm².", "structures": "A value beyond DFT is from single points on r²SCAN+rVV10's lattice and structures, and not at its own minimum. The structure with the adsorbate is the lowest found in which it stays whole, from poses that learned potentials proposed. Its Zr is bonded to 2 O of the surface. It accepts 2 hydrogen bonds.", "methods": {"RPA": "Exact exchange and the RPA's correlation on PBEsol's orbitals, with PAW, cutoffs of 570 eV for the orbitals and 200 eV for the response, and the DFT code's own corrections for that cutoff and for the mesh. It takes the whole slab, without spin, in a cell 22 Å high, with the Γ point, and the free adsorbate in a box. rSE adds renormalised single excitations.", "CCSD(T)-corrected": "The slab's value in RPA+rSE, plus CCSD(T)'s less RPA+rSE's on the slab's atoms that lie round the adsorbate, which are cut alike from the clean slab. With H on their 12 cut bonds they make a cluster of 3 separate pieces, H8O4Si3, H4O4Si and H4OSi. CCSD(T) is MP2, extrapolated from triple- and quadruple-zeta sets with half of the counterpoise correction, plus its difference from MP2 in the smaller set, with frozen cores, frozen natural orbitals and a tolerance of 1 meV. The sets are correlation-consistent, with diffuse functions on Cl and O, and core–valence ones on Zr, with a pseudopotential past Ni. The cluster's RPA is extrapolated like its MP2, and its functionals take the larger set.", "the functionals": "Plane-wave PAW DFT, with a dipole correction and Gaussian smearing of 0.01 eV, extrapolated to none. r²SCAN+rVV10 relaxed the slabs at a cutoff of 570 eV with the Γ point. rev-vdW-DF2, RPBE-D3, HSE06-D3 and ωB97M-V are self-consistent single points on those structures, at 510 eV (570 for ωB97M-V). D3 is the dftd3 library's, with zero damping for RPBE and Becke–Johnson damping for HSE06. The free adsorbate is in a box, at Γ. The DFT code's cutoffs are the middle of a smooth edge, and its single points have its search for lower electronic states. The slab's runs have no spin, and that with the adsorbate was tested for a magnetic state."}, "known_errors": {"beyond DFT": "This sort of face and adsorbate is unchecked against measurements. Against 14 measured energies of small molecules on hydroxylated silica, CCSD(T)-corrected erred by 0.43 eV (79%) on average, nearly all by binding too strongly, which missed our marks; r²SCAN+rVV10 erred by 0.51 eV (95%) in the same cases. All but one set a powder against the best site of one patch of glass, which is a hollow or a strained Si. In tests of convergence alone, a finer mesh or a higher response cutoff moved the RPA by 0.01 eV (1%) on average. A larger cluster moved the corrected value by 0.01 eV (1%). It also keeps the difference between RPA+rSE in plane waves and in Gaussians, which was 0.02 eV (2%) on average and 0.09 eV at most.", "the functionals": "Against 14 measured energies of small molecules on hydroxylated silica, r²SCAN+rVV10 failed our check. It missed them by 0.51 eV on average (95% of their mean), mostly binding too strongly, and changes between like cases by 0.30 eV (326%). The other methods' errors in the energies were 83% in rev-vdW-DF2, 78% in RPBE-D3, 101% in HSE06-D3 and 93% in ωB97M-V. All but one of those cases set a powder against the best site of a small patch of glass, which has deep hollows and strained Si. They leave out additions across a Si–O bond, by a rule made after the first results. On quartz, the one crystal, r²SCAN+rVV10's error was 5%. None of those adsorbates had Cl or Zr. In 76 adsorptions of molecules on silicon and, less often, its oxide and nitride, mostly weak ones, the mean differences from our values corrected to CCSD(T) were 8% (0.05 eV) for r²SCAN+rVV10, 10% for rev-vdW-DF2, 12% for ωB97M-V, 15% for RPBE-D3 and 17% for HSE06-D3. In 70 random cases, two searches that were at least as thorough as this one differed by over 0.05 eV in five (by up to 1.2 eV, or about 50%), and in a sixth only one of them found a minimum with the molecule whole. So a lower structure is missed in a few per cent or more. In 25 cases, 1.3 to 2 times the area moved the energy by 0.02 eV on average (1%), and 0.19 at most. In 27 cases on nine crystalline faces, a slab half as thick again moved it by 0.01 eV on average (1%) and 0.08 at most, but on rutile TiO₂(110) the thickness moved it by up to 0.3 eV (12%)."}, "adsorption_energy_eV": {"CCSD(T)-corrected": -1.1, "RPA+rSE": -1.21, "RPA": -0.95, "r²SCAN+rVV10": -1.19, "rev-vdW-DF2": -0.94, "RPBE-D3": -0.73, "HSE06-D3": -1.23, "ωB97M-V": -1.24}, "agreement": "All the methods agree on the sign.", "by_how_much_each_binds_more_than_that_CCSD(T)_value_percent": {"RPA+rSE": 10, "RPA": -14, "r²SCAN+rVV10": 8, "rev-vdW-DF2": -15, "RPBE-D3": -34, "HSE06-D3": 12, "ωB97M-V": 13}, "parts_of_RPA+rSE_eV": {"without_correlation": 0.14, "RPA_correlation": -1.09, "single_excitations": -0.26}, "the_cluster": {"adsorption_energy_on_it_alone_eV": {"r²SCAN+rVV10": -1.39, "ωB97M-V": -1.41, "Hartree–Fock": -0.43, "MP2": -1.37, "RPA": -1.13, "RPA+rSE": -1.44, "CCSD(T)": -1.33}, "the_slab's_CCSD(T)_value_with_r²SCAN+rVV10_in_place_of_RPA+rSE_eV": -1.13, "whole_counterpoise_correction_of_extrapolated_MP2_eV": 0.039, "largest_T1_diagnostic": 0.017, "structure": {"about": "In Å, with z along the outward normal. The cluster's last 12 H are its caps.", "adsorbate": ["Zr 0.00 0.00 0.00", "Cl -0.24 -2.42 -0.18", "Cl 1.41 -0.15 1.84", "Cl -2.12 0.45 0.97", "Cl 0.49 2.34 -0.43"], "cluster": ["O 2.15 -0.42 -4.19", "Si -1.19 -3.78 -3.90", "O 0.29 -4.40 -3.75", "O -1.05 -2.21 -3.51", "Si 1.82 -3.98 -3.46", "Si -1.89 -0.85 -3.41", "O 0.62 1.57 -3.41", "Si 1.93 0.71 -3.06", "Si -1.83 4.00 -2.96", "O 3.20 1.67 -2.92", "O 1.99 -3.10 -2.09", "O -1.60 -0.15 -1.92", "H 1.37 -3.25 -1.36", "H -2.39 0.04 -1.39", "O 1.57 -0.19 -1.69", "O -2.24 3.38 -1.52", "H 1.83 -1.13 -1.80", "H -1.53 3.02 -0.97", "H 2.78 -1.12 -4.38", "H -1.66 -3.94 -5.30", "H -2.12 -4.51 -3.00", "H 2.39 -3.10 -4.51", "H 2.58 -5.26 -3.42", "H -1.41 0.13 -4.42", "H -3.32 -1.18 -3.60", "H -0.09 1.61 -4.05", "H -1.60 2.94 -3.97", "H -3.04 4.76 -3.36", "H -0.65 4.90 -2.91", "H 3.80 2.19 -3.47"]}}, "run_times": ["r²SCAN+rVV10 and ωB97M-V on capped clusters or the free adsorbate, in a quadruple-zeta basis, in the DFT code (35 atoms): 12 s on one H100.", "r²SCAN+rVV10 and ωB97M-V on capped clusters or the free adsorbate, in a quadruple-zeta basis, in the DFT code (5 atoms): 5 s on 16 vCPUs (AMD EPYC).", "MP2 on capped clusters or the adsorbate, in triple- and quadruple-zeta bases, in the DFT code (35 atoms): 101 s on one H100.", "MP2 on capped clusters or the adsorbate, in triple- and quadruple-zeta bases, in the DFT code (5 atoms): 9 s on 16 vCPUs (AMD EPYC).", "the RPA on PBEsol's orbitals, for capped clusters or the adsorbate, in triple- and quadruple-zeta bases, in the DFT code (35 atoms): 108 s on one H100.", "the RPA on PBEsol's orbitals, for capped clusters or the adsorbate, in triple- and quadruple-zeta bases, in the DFT code (5 atoms): 9 s on 16 vCPUs (AMD EPYC).", "CCSD(T) on capped clusters or the free adsorbate, in a triple-zeta basis, in the DFT code (35 atoms): 33 s on one H100.", "CCSD(T) on capped clusters or the free adsorbate, in a triple-zeta basis, in the DFT code (5 atoms): 12 s on 16 vCPUs (AMD EPYC).", "the RPA on PBEsol's orbitals, in the DFT code (117 atoms): 113 s on one H100.", "the RPA on PBEsol's orbitals, in the DFT code (112 atoms): 83 s on one H200.", "the RPA on PBEsol's orbitals, for the free adsorbate, in the DFT code (5 atoms): 24 s on one H200."]}